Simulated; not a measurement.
{"formula": "YP5O14", "space_group": "C2/c", "property": "vacancy", "of": {"defect": "O vacancy", "site": ["O", "8f", 0.1527, 0.4516, 0.8219], "charge": 0}, "method": {"name": "r²SCAN supercell, relaxed in a fixed cell", "program": "dft", "known_error": "In 25 pure metals the vacancy's energy was 0.3 eV from the measured one on average and up to 1.1 eV off, and O's in twelve oxides 0.8 eV and up to 1.9; no alloy or metallic compound was checked, and of magnetic compounds only two oxides, whose O vacancies were 0.3 and 0.9 eV too high."}, "notes": ["It is in a supercell of 80 atoms that repeats every 9.1 Å.", "In the compound the chemical potential of O is at most its element's, and wherever it is lower, the vacancy costs less by as much.", "Only the neutral defect was calculated, though in a crystal with a gap a charged one may cost less.", "An element's sites are numbered in the order in which the structure lists them.", "The remaining notes are on the crystal's structure and ground state.", "The gap in r²SCAN is typically 20 to 30% too narrow, by our tests."], "values": {"formation_energy_with_its_atom_put_in_its_element_eV": 3.72, "the_same_with_no_atom_moved_eV": 4.23, "element_as": "O₂ molecules", "change_of_net_moment_muB": 0.0}, "structure": {"cell": {"a": 12.919, "b": 12.791, "c": 12.467, "beta": 91.43}, "sites": [["Y", "4e", 0, 0.0201, 0.25], ["Y", "4e", 0, 0.4684, 0.25], ["P", "8f", 0.0239, 0.3486, 0.5336], ["P", "8f", 0.146, 0.034, 0.9996], ["P", "8f", 0.1488, 0.1683, 0.6029], ["P", "8f", 0.1779, 0.2483, 0.2605], ["P", "8f", 0.1823, 0.3632, 0.8906], ["O", "8f", 0.0239, 0.3983, 0.4273], ["O", "8f", 0.0602, 0.4028, 0.6327], ["O", "8f", 0.0769, 0.0655, 0.087], ["O", "8f", 0.0855, 0.2393, 0.5223], ["O", "8f", 0.0899, 0.1287, 0.693], ["O", "8f", 0.0918, 0.3019, 0.9437], ["O", "8f", 0.113, 0.038, 0.8863], ["O", "8f", 0.1161, 0.1549, 0.2844], ["O", "8f", 0.1291, 0.3491, 0.2322], ["O", "8f", 0.1527, 0.4516, 0.8219], ["O", "8f", 0.1935, 0.0822, 0.5273], ["O", "8f", 0.2419, 0.2731, 0.8348], ["O", "8f", 0.2441, 0.2375, 0.636], ["O", "8f", 0.2496, 0.3966, 0.9916]], "relaxed_in": "r²SCAN", "starting_structure": "a calculated one from the Materials Project"}, "ground_state": {"method": "r²SCAN", "program": "dft", "energy_above_hull_meV_per_atom": 0, "magnetic_order": "none"}, "notes_on_the_results": {"notes": ["Of the sites that DFT relaxed, the cheapest is O10.", "Relaxing moves the nearest atom, P, by 0.22 Å inwards.", "The crystal's gap in r²SCAN is 6.30 eV, and the vacancy leaves 2.0 electrons in it, about 0.4 eV above the valence band.", "A learned potential (PET-OMat) gave DFT its first guesses, and found no other low minimum by pushing the atoms around this vacancy. Also relaxed: O5, 0.03 eV higher (its largest move is P's 0.22 Å and its highest filled level lies about 0.3 eV above the valence band); O7, 0.21 eV higher (its largest move is O's 0.23 Å and its highest filled level lies about 1.0 eV above the valence band); O8, 0.24 eV higher (its largest move is O's 0.27 Å and its highest filled level lies about 0.9 eV above the valence band); O1, 0.29 eV higher; O9, 0.34 eV higher; O3, 0.34 eV higher; O2, 0.36 eV higher; O14, 0.56 eV higher; O4, 0.74 eV higher; O12, 0.76 eV higher; O13, 0.76 eV higher; O11, 0.87 eV higher; and 1 more."]}, "run_times": {"this_property": ["The learned potential PET-OMat, relaxations of a supercell with a vacancy (79 atoms, 14 defect positions): 6.8 min on 16 vCPUs (AMD EPYC).", "r²SCAN relaxation in a fixed cell, 22 runs (9 k-points): from 17 s (79 atoms, 7 steps) to 70 s (79 atoms, 9 steps) on 16 vCPUs, summing to 15 min.", "r²SCAN single point, 60 runs: from 10 s (80 atoms, 9 k-points) to 70 s (79 atoms, 18 k-points) on 16 vCPUs, summing to 34 min.", "Together these used 15 vCPU-hours.", "Its runs, timed or not, include those on the perfect crystal, but not any shared ones behind its element's energy."]}}